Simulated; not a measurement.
{"subject": "Segregation of B as an interstitial to the coincidence interface of RhAl(110) with O-terminated α-quartz SiO2(0001)", "series": ["Guests as interstitials at the coincidence interface of RhAl(110) with O-terminated α-quartz SiO2(0001), in which the guest changes", "B as an interstitial at the interfaces of RhAl (CsCl type), in which the other material or the faces that meet changes"], "method": "Plane-wave PAW r²SCAN, at a cutoff of 540 eV, with no spin–orbit coupling, zero-point energy or entropy. The periodic cell has 224 sites and one guest for every 1.25 nm² of the interface, 8.4 Å from its images. Its size is fixed, and its second interface, whose atoms are held, is 12.4 Å away across the RhAl. The learned potential PET-MAD proposed forms at the interface from 66 starts. r²SCAN relaxed 8 of those forms, mostly the likeliest to be lowest. The perfect crystal, in a cell of 128 sites, was searched likewise. The potential also started the guest on the host's sites, with that atom pushed into a hole or onto the face, and in further holes. Forms that DFT found lower from those are included. Throughout, the perfect crystal included, the guest is an added atom. It may prefer another sort of site, which isn't compared here. A guest beside a vacancy wasn't tried, and a large one may lie lower there. Nor was it tried on the sites of the SiO2 or inside that, where it may lie lower. Relaxations ran to 0.015 eV/Å, looser than the program's default, on 3 k-points with a Gaussian smearing of 0.25 eV. Each energy is a single point on 21 k-points, at a smearing of 0.15 eV, with a search for lower electronic states, extrapolated to no smearing. In those the program solves a few k-points and interpolates to the rest, which isn't its default, and the search's trials take a coarser mesh. The other cells' meshes are about as dense. The other methods are such single points on r²SCAN's lowest structures, scaled to their own volume of RhAl: PBEsol (510 eV, lengths × 0.9977) and RPBE (510 eV, lengths × 1.0142). Neighbours are an element's atoms up to 1.25 times as far as its nearest. A segregation energy is a form's energy less that of the guest's lowest form in the perfect crystal, so a negative one means that the interface binds it. The perfect crystal's lowest form was also relaxed in r²SCAN in a cell of 432 sites. That changes its lowest energy by -0.13 eV in r²SCAN, and the segregation energies count from there. PBEsol and RPBE take r²SCAN's change. Whether the guest would dissolve or precipitate isn't tested.", "known_errors": "In our tests on 6 cases at interfaces, twice the area moved the lowest segregation energy by 0.04 eV on average (8% of the mean size, and at most 0.11 eV), and the change in the work of separation by 0.07 eV on average (8% of the mean size, and at most 0.18 eV). Harder searches on other potentials found a form over 0.05 eV lower, in the bulk or at the interface, in none of 20 random cases, and on the faces in 4 of 20. None of those tests had a compound wire or SiO2. An added guest in a conducting compound has many forms. ", "lab_check": "Too few measurements could be compared to pass or fail our segregation energies at interfaces. Against the only one, a loosely measured enthalpy at Al's interface with Al₂O₃, r²SCAN bound the guest too weakly, by 57% of the measured size.", "clean_interface": {"method": "r²SCAN", "surface_cells_of_wire_and_partner": [10, 6], "angle_between_their_shortest_lattice_vectors_deg": 0.0, "wire_strain_percent": 0, "partner_principal_strains_percent": [0.9, -1.1], "wire_thickness_A": 12.4, "partner_thickness_A": 11.0, "wire_atoms_in_a_full_layer": 20, "wire_atoms_added_at_the_interface": 2, "wires_outer_layers": [{"atoms": 2, "spacing_from_the_partners_first_layer_A": 0.04}, {"atoms": 20, "spacing_from_the_partners_first_layer_A": 2.06}], "pairs_across_the_interface": {"Al-O": {"shortest_A": 1.72, "within_2.24_A": {"pairs_per_nm2": 12.8, "mean_A": 1.83}}, "Al-Si": {"shortest_A": 2.69, "within_2.78_A": {"pairs_per_nm2": 0.8, "mean_A": 2.69}}, "Rh-O": {"shortest_A": 2.26, "within_2.5_A": {"pairs_per_nm2": 2.4, "mean_A": 2.31}}, "Rh-Si": {"shortest_A": 3.27}}, "work_of_separation_J_m2": 5.13, "parted_face": "The faces keep the interface's own arrangement or number of atoms, so they aren't both perfect.", "work_of_adhesion_against_a_perfect_face_J_m2": 4.9, "work_of_parting_one_layer_within_the_wire_J_m2": 3.95, "bonds_that_the_partners_bare_face_formed_A": {"O-O": [1.37, 1.61, 1.61, 1.61, 1.62]}, "partner": "Every layer of it has distorted, by 0.22 to 1.19 Å.", "found_by": "learned potentials' searches over translations and the number of the wire's formula units, with the lowest forms relaxed in r²SCAN. The orientation and termination were chosen, and the interface was kept sharp.", "antisites": "The clean interface already has Rh on a site of the crystal's Al (1.0 Å from the plane). Sites here are named by their atoms in the clean cell. So a guest or vacancy in such an atom's place is really on the other sublattice, and its binding includes that antisite's removal, while the other element in its place restores the crystal's order."}, "doubts": ["Some of these results are doubtful; see the notes after them."], "in_the_perfect_crystal": [{"form": "interstitial", "r²SCAN": {"nearest_site_of_the_clean_cell_A": 1.49, "guest_to_neighbours_A": {"Rh": [1.83, 1.83], "Al": [2.2, 2.2, 2.2, 2.2]}, "guest_Voronoi_volume_A3": 8.9, "largest_move_of_the_host_A": 0.34, "guest_Bader_charge_e": -0.86, "guest_Hirshfeld_moment_muB": 0.0}, "PBEsol": {"guest_Hirshfeld_moment_muB": 0.0}, "RPBE": {"guest_Hirshfeld_moment_muB": 0.0}}, {"form": "interstitial", "r²SCAN": {"nearest_site_of_the_clean_cell_A": 1.49, "guest_to_neighbours_A": {"Al": [1.94, 1.94], "Rh": [2.1, 2.1, 2.1, 2.1]}, "guest_Voronoi_volume_A3": 8.6, "largest_move_of_the_host_A": 0.45, "guest_Bader_charge_e": -1.17, "guest_Hirshfeld_moment_muB": 0.25, "above_the_lowest_eV": 0.37}}], "at_the_interface": [{"form": "interstitial, 0.7 Å from the plane, towards the SiO2", "such_places_per_nm2": 0.8, "r²SCAN": {"nearest_site_of_the_clean_cell_A": 0.78, "guest_to_neighbours_A": {"O": [1.38, 1.42]}, "guest_Voronoi_volume_A3": 10.4, "largest_move_of_the_host_A": 0.8, "guest_Bader_charge_e": 1.55, "guest_Hirshfeld_moment_muB": 0.0, "segregation_energy_eV": -5.1}, "RPBE": {"guest_Hirshfeld_moment_muB": 0.0}}, {"form": "interstitial, 0.6 Å from the plane, towards the SiO2", "such_places_per_nm2": 0.8, "r²SCAN": {"nearest_site_of_the_clean_cell_A": 0.6, "guest_to_neighbours_A": {"O": [1.3]}, "guest_Voronoi_volume_A3": 12.2, "largest_move_of_the_host_A": 0.73, "guest_Bader_charge_e": 1.17, "guest_Hirshfeld_moment_muB": 0.0, "segregation_energy_eV": -4.83}}, {"form": "interstitial, 0.5 Å from the plane, towards the SiO2", "such_places_per_nm2": 0.8, "r²SCAN": {"nearest_site_of_the_clean_cell_A": 1.63, "guest_to_neighbours_A": {"O": [1.37, 1.45]}, "guest_Voronoi_volume_A3": 9.8, "largest_move_of_the_host_A": 1.0, "guest_Bader_charge_e": 1.56, "guest_Hirshfeld_moment_muB": 0.0, "segregation_energy_eV": -4.82}}, {"form": "interstitial, 0.2 Å from the plane, towards the SiO2", "such_places_per_nm2": 0.8, "r²SCAN": {"nearest_site_of_the_clean_cell_A": 1.94, "guest_to_neighbours_A": {"O": [1.49], "Rh": [2.0, 2.08, 2.27]}, "guest_Voronoi_volume_A3": 11.9, "largest_move_of_the_host_A": 0.5, "guest_Bader_charge_e": 0.76, "guest_Hirshfeld_moment_muB": 0.0, "segregation_energy_eV": -4.66}}, {"form": "interstitial, 0.2 Å from the plane, towards the SiO2", "such_places_per_nm2": 0.8, "r²SCAN": {"nearest_site_of_the_clean_cell_A": 1.22, "guest_to_neighbours_A": {"O": [1.36]}, "guest_Voronoi_volume_A3": 10.1, "largest_move_of_the_host_A": 0.64, "guest_Bader_charge_e": 0.85, "guest_Hirshfeld_moment_muB": 0.0, "segregation_energy_eV": -4.65}}, {"form": "interstitial, 0.2 Å from the plane, towards the SiO2", "such_places_per_nm2": 0.8, "r²SCAN": {"nearest_site_of_the_clean_cell_A": 1.22, "guest_to_neighbours_A": {"O": [1.3]}, "guest_Voronoi_volume_A3": 11.6, "largest_move_of_the_host_A": 1.1, "guest_Bader_charge_e": 0.92, "guest_Hirshfeld_moment_muB": 0.0, "segregation_energy_eV": -4.42}}], "lowest_form": {"segregation_energy_eV": {"r²SCAN": -5.1, "RPBE": -4.56}, "agreement": "The methods agree on the sign. In r²SCAN and RPBE the interface binds the guest. They span 0.54 eV, or 11% of the largest."}, "cohesion": {"method": "The cell is parted between its two materials by 13 Å of vacuum, with a dipole correction, and relaxed. The change in the work of separation is the guest's energy on the faces less that in its lowest form at the interface (Rice and Wang's measure), so a positive one strengthens it and a negative one embrittles it. This is ideal brittle parting, with no plasticity, and it matters only as far as the guest gathers there. r²SCAN relaxed 7 of the potential's forms on the faces. The two materials stay joined at the cell's second interface.", "lab_check": "This sort missed its lab check, of the sign of a guest's effect on adhesion. With the guest in the lowest form that counted on either face, r²SCAN (in some cases r²SCAN+rVV10) had the right sign in 12 of 13 cases where it lowers a measured adhesion, and in 6 of 11 where it raises one (3 of 11 before we found values on oxides' faces unsound, and stopped counting them). With the guest kept on the wire's face those were 9 of 13 and 9 of 11. Most of the measurements are loose, and a bare face can be far more reactive than a real one.", "doubts": ["The bare oxygen-rich face is far more reactive than a real one, and the lowest way of pairing its oxygens wasn't searched for.", "Some of these results are doubtful; see the notes after them."], "with_the_guest_on_the_face_of_the_wire": {"form": "added, 0.5 Å beneath the outermost plane of the face of RhAl, though open to the vacuum", "r²SCAN": {"guest_to_neighbours_A": {"Rh": [1.93, 2.03, 2.05], "Al": [2.27]}, "largest_move_of_the_host_A": 0.33, "guest_Bader_charge_e": 0.13, "guest_Hirshfeld_moment_muB": 0.0, "change_in_work_function_eV": 0.04, "segregation_energy_eV": -4.58}, "PBEsol": {"guest_Hirshfeld_moment_muB": 0.0}, "RPBE": {"guest_Hirshfeld_moment_muB": 0.0}, "change_in_work_of_separation_eV_per_guest": {"r²SCAN": 0.52, "RPBE": 0.57}, "at_this_coverage": {"r²SCAN": {"J_m2": 0.07, "percent_of_the_clean_work": 1.3}}, "agreement": "The methods agree on the sign. In r²SCAN and RPBE it raises the work of this parting, which may not be the easiest. They span 0.05 eV, or 9% of the largest."}, "with_the_guest_on_the_face_of_the_other_material": "No value is given. That parting may be the easier one.", "notes_on_the_results": {"doubts": ["Relaxed again without the guest, the host of the form on the RhAl ends in another form, 0.55 eV below the clean parted cell in r²SCAN. The guest's energies there count from that host. If it takes that form only once the guest has gone, they're too high by as much.", "In r²SCAN, PBEsol and RPBE, on the faces, the cell without the guest is magnetic, and the guest can change its moments.", "The clean RhAl parts more easily within itself, so this isn't where the joint would break, and its own atoms may also gain by staying on the other face.", "So its faces are metastable, and the value of a guest that disturbs them is unsure by up to about 2.0 eV."]}}, "structure": {"about": "The lowest form at the interface, relaxed in r²SCAN, in Å, from the guest outwards. The interface is normal to z.", "cell": [[0.0, 8.425, 0.0], [-14.893, 0.0, 0.0], [0.569, 0.2, 23.412]], "atoms": "B 0.00 0.00 0.00; O -0.04 0.87 1.06; O 0.26 -1.30 0.52; Rh -0.32 0.57 -1.95; Si 1.14 1.86 1.44; Si -0.99 -2.22 1.04; Al 1.11 -1.52 -1.91; Al -1.87 -1.42 -1.77; O -1.89 -2.46 -0.26; O 1.39 2.87 0.21; O 2.55 0.97 1.70; O -2.83 0.65 1.55; O -1.77 -1.62 2.31; Rh 2.60 0.49 -2.04; Al 1.26 2.61 -1.68; Al -1.75 2.66 -1.45; O -2.17 2.87 0.27; Al 3.71 0.55 0.14; Si -2.46 -0.23 2.83; O -0.08 -3.54 1.53; O 1.20 0.08 3.74; O 0.78 2.71 2.74; Rh -3.38 0.57 -2.01; Al 1.38 -3.76 0.12; Si -3.39 2.04 0.93; O -1.40 0.50 3.82; O 3.90 -1.29 0.30; Si 2.68 0.09 3.17; Rh -0.32 -3.67 -1.97; Al 1.10 0.60 -4.04; Rh -0.40 -1.51 -4.03; Al -1.89 0.62 -3.96; O 2.58 -3.38 1.27; O 3.20 -1.35 2.79; Al 4.01 -1.59 -1.57; Si 3.70 -2.30 1.57; Si -0.07 0.38 4.72; O -4.46 1.77 -0.28; Rh -0.39 2.68 -3.98; Rh 2.56 -3.57 -2.06; Rh 2.59 -1.50 -4.07; Si 0.11 4.14 3.04; O -4.98 -1.29 0.08; Rh 4.04 2.69 -1.71; O -3.80 -0.57 3.64; Al -4.80 -1.51 -1.66; Rh -3.31 -3.67 -2.01; Rh -3.35 -1.48 -3.97; O 5.28 0.95 0.69; O 1.14 -3.51 3.99; O -4.17 2.77 2.15; Rh 2.59 2.70 -4.03; Al 1.08 -3.63 -4.01; O -1.36 3.99 3.62; O 3.75 0.79 4.13; Al -1.87 -3.61 -3.98; Al 4.11 0.62 -3.96; O 0.18 1.77 5.49; O -0.15 -0.83 5.77; Al -4.87 2.76 -1.72; Rh -3.36 2.72 -3.97; Rh 5.55 0.46 -1.92; Rh -0.40 0.62 -6.10; O -2.05 -2.51 5.26; O 5.08 -3.00 2.01; Al -4.86 0.62 -3.96; Al 1.11 -1.50 -6.08; Si -6.09 -2.11 0.90; Al -1.89 -1.49 -6.06; O -3.86 -3.65 3.78; O -5.37 -3.42 1.53; Si -2.52 -3.90 4.63; Si 2.52 -3.90 4.79; Rh 2.60 0.61 -6.12; O 3.71 4.08 3.80; Rh -6.37 0.58 -2.02; O 5.58 2.85 2.42; Al 1.10 2.72 -6.06; Si -4.79 0.07 4.75; Si 6.34 2.03 1.25; Al 4.08 -3.62 -4.03; O 2.93 -2.55 5.58; Si -1.08 -1.97 6.44; Rh 5.48 -3.57 -2.07; Al -1.87 2.73 -6.04; O -4.27 1.52 5.20; Si -4.91 4.07 2.75; Rh -3.36 0.63 -6.08; Rh 5.57 -1.49 -4.00; Si 5.18 0.31 4.76; O 2.28 3.30 5.81; Si 1.31 2.25 6.56; Rh -0.39 -3.60 -6.11; O 6.14 -0.22 3.58; Al -4.84 -3.59 -3.92; O -6.79 -1.34 2.14; O -2.68 3.45 5.82; Rh 5.59 2.70 -3.98; Si 5.17 4.23 3.12; Al 7.06 -1.54 -1.64; O 2.10 0.93 7.04; Al 4.10 -1.49 -6.07; O 6.87 2.96 0.06; O -6.27 0.27 4.15; Rh 2.60 -3.60 -6.12; O -2.44 1.12 7.07; Rh -6.34 -1.50 -3.95; Si -3.46 2.18 6.43; Al 6.96 2.69 -1.66; Rh -6.39 -3.69 -1.99; O -7.31 1.23 1.92; O -7.26 -2.45 -0.20; O -0.16 -3.17 7.00; O 4.97 -0.90 5.80; Al 4.09 2.71 -6.06; O -4.84 -0.88 6.05; Rh -3.36 -3.58 -6.07; Si -7.27 -0.03 2.92; Al -4.85 -1.49 -6.02; Rh -6.34 2.74 -3.96; Si 4.03 -1.95 6.58; O -1.95 -1.38 7.64; Al 7.05 0.61 -3.94; O -6.23 3.71 3.62; O 5.76 1.60 5.52; Al -4.85 2.73 -6.01; Rh 5.58 0.62 -6.08; Rh -0.39 -1.47 -8.16; Al 1.12 0.63 -8.21; O 0.66 2.96 7.84; Al -1.88 0.63 -8.20; O 6.25 -3.79 4.24; O 3.30 -1.25 7.82; Si -2.26 0.07 8.30; Rh -0.38 2.73 -8.17; Rh 2.60 -1.50 -8.18; Si 2.76 0.18 8.32; Rh -6.34 0.62 -6.06; Al 7.05 -3.60 -3.97; O -6.56 -2.70 5.35; Rh -3.36 -1.48 -8.14; Rh 2.60 2.74 -8.17; Si -5.75 -2.09 6.60; Rh 5.58 -3.60 -6.10; Al 1.11 -3.60 -8.23; Al -1.86 -3.59 -8.19; Al 4.08 0.62 -8.20; O -4.49 2.64 7.59; Rh -3.36 2.75 -8.14; Si 0.26 -3.97 8.35; O 4.96 -3.15 7.14; O -4.84 -3.21 7.29; O -1.06 0.54 9.25; Al 7.07 -1.49 -6.02; Rh -6.34 -3.59 -6.06; Al -4.84 0.62 -8.16; Si -7.16 -4.09 4.78; Al 7.07 2.72 -6.03; Si 6.71 2.21 6.67; O 1.76 -0.07 9.57; O 1.44 -3.24 9.13; O 3.94 1.09 8.90; Al 4.10 -3.60 -8.23; O -3.59 -0.09 9.21; O -7.20 3.30 6.02; Rh 5.58 -1.49 -8.14; O 5.81 2.91 7.82; Al -4.85 -3.59 -8.18; Rh 5.58 2.72 -8.15; Rh -0.38 0.65 -10.26; O -0.94 4.25 9.42; O -6.80 -1.52 7.71; Rh -6.33 -1.48 -8.13; Al 1.12 -1.48 -10.26; Si -4.82 4.01 8.38; Al -1.88 -1.46 -10.29; Rh 2.59 0.65 -10.25; O 7.60 1.03 7.32; Rh -6.33 2.73 -8.12; Al 1.12 2.74 -10.33; Si 5.19 4.28 8.38; Rh -3.36 0.63 -10.23; Al -1.90 2.74 -10.28; Al 7.07 0.62 -8.19; Rh -0.38 -3.58 -10.26; O -3.69 -4.12 9.51; O 3.95 4.16 9.42; Al -1.28 0.84 10.95; Si -7.24 -0.14 8.41; O 6.25 -0.27 9.21; Al 4.09 -1.48 -10.30; Al 1.65 0.94 11.02; Rh 2.61 -3.61 -10.31; Rh 0.20 -1.34 11.23; Rh -3.35 -3.57 -10.25; Al 4.09 2.72 -10.27; Al 5.03 0.72 10.20; Al 7.07 -3.60 -8.19; Al -4.47 0.75 10.49; Al -4.86 -1.47 -10.24; O -6.19 0.28 9.63; Al -1.36 -3.31 10.91; Al 1.77 -3.41 10.83; Rh 0.12 2.92 11.19; Rh -2.86 -1.29 11.20; Al -4.85 2.73 -10.24; Rh 5.57 0.59 -10.22; Rh 3.17 -1.31 11.20; O -6.23 3.93 9.18; O 6.21 -3.47 9.51; Rh -2.91 2.78 11.20; Rh 3.28 2.82 11.13; Rh -6.31 0.62 -10.23; Rh 5.58 -3.58 -10.28; Al -4.23 -3.34 11.03; Al 4.70 -3.34 10.86; Al 7.07 -1.50 -10.22; Rh -6.33 -3.60 -10.22; Rh -5.84 -1.47 11.22; Al 7.07 2.74 -10.24; Rh 6.21 -1.33 11.20; Rh -5.77 2.86 11.22; Rh 6.15 2.76 11.22; Al -7.12 -3.52 10.42; Al 7.69 0.84 11.13"}, "notes_on_the_results": {"doubts": ["Some forms at the interface were set aside, since their host stayed below the clean cell's energy without the guest. So that cell isn't its own lowest form.", "In PBEsol, at the interface, there's no value. Another form or spin state lies over 0.05 eV below r²SCAN's lowest there, in that method."]}, "run_times": ["relaxations with the learned potential PET-MAD, which propose the guest's sites, 4 runs (128 to 224 atoms): 158 to 934 s each on 16 vCPUs (AMD EPYC, Intel Xeon).", "r²SCAN relaxation, 5 runs (128 to 129 atoms): 87 to 336 s each on 8 vCPUs (AMD EPYC, Intel Xeon).", "r²SCAN single point, with a search for lower electronic states, in the DFT code, 9 runs (128 to 225 atoms): 39 to 127 s each on one H200.", "r²SCAN single point, with a search for lower electronic states, in the DFT code, 3 runs (128 to 129 atoms): 207 to 469 s each on 16 vCPUs (AMD EPYC).", "PBEsol stresses of the perfect crystal, for its lattice, in the DFT code (2 atoms): 10 s on 16 vCPUs (AMD EPYC).", "PBEsol single point, with a search for lower electronic states, in the DFT code (129 atoms): 106 s on 16 vCPUs (Intel Xeon).", "PBEsol single point, with a search for lower electronic states, in the DFT code, 3 runs (128 to 224 atoms): 21 to 78 s each on one H200.", "RPBE stresses of the perfect crystal, for its lattice, in the DFT code (2 atoms): 8 s on 16 vCPUs (AMD EPYC).", "RPBE single point, with a search for lower electronic states, in the DFT code (129 atoms): 95 s on 16 vCPUs (AMD EPYC).", "RPBE single point, with a search for lower electronic states, in the DFT code, 3 runs (128 to 224 atoms): 27 to 73 s each on one H200.", "r²SCAN relaxation, 5 runs (224 to 225 atoms): 18 to 63 s each on one H200.", "r²SCAN relaxation, 15 runs (224 to 225 atoms): 158 to 998 s each on 16 vCPUs (AMD EPYC, Intel Xeon).", "r²SCAN relaxation, 12 runs (224 to 433 atoms): 17 to 86 s each on one H100.", "r²SCAN single point, with a search for lower electronic states, in the DFT code, 9 runs (129 to 433 atoms): 29 to 152 s each on one H100.", "PBEsol single point, with a search for lower electronic states, in the DFT code, 4 runs (224 to 225 atoms): 29 to 93 s each on one H100.", "RPBE single point, with a search for lower electronic states, in the DFT code, 4 runs (224 to 225 atoms): 35 to 86 s each on one H100."]}